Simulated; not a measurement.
{"formula": "EuPd2Al3", "space_group": "P6/mmm", "property": "Bader charges", "method": {"name": "r²SCAN, with Bader's analysis of the density", "program": "our DFT code", "known_error": "In our tests on over 100 crystals, our DFT code's and VASP's mean charges of an element differed by 0.01 e in the median, and by about 0.3 e at most, in perchlorates, where our DFT code's match a calculation with all the electrons."}, "notes": ["Sites are numbered by element in the order of the structure's list, and are given only where an element's atoms differ by 0.05 e or more.", "A Bader charge is not an oxidation state: in a salt it's usually smaller, and in an alloy it also counts how the atoms share the space.", "Our own script averages the atoms' charges, and gives any maximum of the density on a bond between two like atoms of a non-metal or metalloid to those atoms.", "Electrons between the atoms, as in an electride, count as an atom's unless the density has a maximum there.", "The remaining notes are on the crystal's structure and ground state.", "r²SCAN puts Eu's filled 4f levels too high, which narrows the gap of a compound of divalent Eu or closes it, and its volume can be 5% too small.", "r²SCAN can choose the wrong magnetic order in a metal."], "caution": "The crystal's structure or ground state is in some doubt; see the notes after the results.", "values": {"mean_charges_e": {"Eu": 1.33, "Pd": -2.3, "Al": 1.09}, "charges_of_unlike_sites_e": {"Al1": 1.16, "Al2": 1.06}, "mean_basin_volumes_Å3": {"Eu": 19.1, "Pd": 27.1, "Al": 12.1}}, "structure": {"cell": {"a": 9.443, "c": 4.262}, "sites": [["Eu", "1a", 0, 0, 0], ["Eu", "2d", "1/3", "2/3", 0.5], ["Pd", "6l", 0.1844, 0.3688, 0], ["Al", "3f", 0.5, 0, 0], ["Al", "6k", 0.3029, 0, 0.5]], "relaxed_in": "r²SCAN", "starting_structure": "a measured one from the Crystallography Open Database"}, "ground_state": {"method": "r²SCAN", "program": "our DFT code", "energy_above_hull_meV_per_atom": 0, "magnetic_order": "ferromagnetic", "kind_of_order_is_decided_in_this_method": false}, "notes_on_the_results": {"notes": ["The remaining notes are on the crystal's structure and ground state.", "The magnetic order is undecided, since the lowest states are too close to rank with confidence."]}, "run_times": {"this_property": ["Our DFT code, r²SCAN single point with Bader charges (18 atoms, 324 k-points, spin-polarised): 1.7 min on 16 vCPUs (AMD EPYC)."]}}